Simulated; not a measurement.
{"series": "Capture at the (+1/0) level of Na_i in silicon, alone and with a neighbouring defect", "what_changes": "the neighbour", "about": "These values are gathered from the members' own records, and the series may have further members that aren't given here. A pair of members is compared in the methods that have both. The methods disagree on it if two put it in opposite orders, each by more than any stated margin, and it's otherwise too close to tell if one is within that margin. Signs are counted likewise. A percentage is null where the mean size is within the margin. Agreement between methods doesn't show that they're right.", "quantities": [{"quantity": "the level above the valence band, in eV", "methods_and_checks": ["DFT, in supercells of 120 to 224 sites, with the screened hybrid HSE06, r²SCAN with 1/ε∞ of exact exchange (DD-r²SCAN), the middle-range hybrid HISS and plain r²SCAN. Each has its own band edges and its own curves, along the line between the two charges' minima. A small v is a vacancy. HSE06's levels passed their lab check, missing 55 measured ones, mostly in Si, Ge and GaN, by 0.13 eV on average (10% of the gap), while HISS's and r²SCAN's failed it. HSE06's differences within a host missed by 0.14 eV, nearly their own mean size, its only three in oxides were about 0.4 eV too shallow, and no gate oxide or silicon nitride was checked."], "members": [{"member": "C_Si–Na_i", "note": "0 is never the stable charge. Its own record has further notes.", "HSE06": 1.05, "DD-r²SCAN": 0.94, "HISS": 1.25, "r²SCAN": 0.71}, {"member": "Pt_Si–Na_i", "note": "Its own record has further notes.", "HSE06": 0.53, "HISS": 0.65}, {"member": "Au_Si–Na_i", "note": "Its own record has further notes.", "HSE06": 0.28, "DD-r²SCAN": 0.3, "HISS": 0.41, "r²SCAN": 0.15}]}, {"quantity": "the mean of the two charges' relaxation energies, in eV", "methods_and_checks": ["DFT, in supercells of 120 to 224 sites, with the screened hybrid HSE06, r²SCAN with 1/ε∞ of exact exchange (DD-r²SCAN), the middle-range hybrid HISS and plain r²SCAN. Each has its own band edges and its own curves, along the line between the two charges' minima. A small v is a vacancy. These missed their lab check: 20 in HSE06, mostly in GaN, were too large by 0.17 eV on average (53% of their mean), as an offset and not a factor, though changes within a host were good to 28%."], "members": [{"member": "C_Si–Na_i", "note": "0 is never the stable charge. Its own record has further notes. HSE06's, DD-r²SCAN's, HISS's and r²SCAN's rest on an extended curve.", "DD-r²SCAN": 0.75, "HISS": 0.9}, {"member": "Pt_Si–Na_i", "note": "Its own record has further notes.", "HSE06": 0.15, "DD-r²SCAN": 0.14, "HISS": 0.17}, {"member": "Au_Si–Na_i", "note": "Its own record has further notes. r²SCAN's rests on an extended curve.", "HISS": 0.14, "r²SCAN": 0.1}]}, {"quantity": "the classical barrier to capturing an electron, in eV, where the level is in the gap and the curves give one under 2.5", "methods_and_checks": ["DFT, in supercells of 120 to 224 sites, with the screened hybrid HSE06, r²SCAN with 1/ε∞ of exact exchange (DD-r²SCAN), the middle-range hybrid HISS and plain r²SCAN. Each has its own band edges and its own curves, along the line between the two charges' minima. A small v is a vacancy. These missed their lab check: half of 16 in HSE06 were 0.12 to 2.3 eV where the measured activation energy is under 0.09, so a high one doesn't show that the real capture is slow."], "members": [{"member": "C_Si–Na_i", "note": "0 is never the stable charge. Its own record has further notes. HSE06's, DD-r²SCAN's, HISS's and r²SCAN's rest on an extended curve."}, {"member": "Pt_Si–Na_i", "note": "Its own record has further notes. HSE06's, DD-r²SCAN's, HISS's and r²SCAN's rest on an extended curve."}, {"member": "Au_Si–Na_i", "note": "Its own record has further notes. HSE06's is not found, as too few points count. HISS's rests on an extended curve."}]}, {"quantity": "the classical barrier to capturing a hole, in eV, where the level is in the gap and the curves give one under 2.5", "methods_and_checks": ["DFT, in supercells of 120 to 224 sites, with the screened hybrid HSE06, r²SCAN with 1/ε∞ of exact exchange (DD-r²SCAN), the middle-range hybrid HISS and plain r²SCAN. Each has its own band edges and its own curves, along the line between the two charges' minima. A small v is a vacancy. These missed their lab check: half of 16 in HSE06 were 0.12 to 2.3 eV where the measured activation energy is under 0.09, so a high one doesn't show that the real capture is slow."], "members": [{"member": "C_Si–Na_i", "note": "0 is never the stable charge. Its own record has further notes.", "HSE06": 0.0, "DD-r²SCAN": 0.01, "HISS": 0.05}, {"member": "Pt_Si–Na_i", "note": "Its own record has further notes. HSE06's is not found, as the level stops moving."}, {"member": "Au_Si–Na_i", "note": "Its own record has further notes. HSE06's, DD-r²SCAN's, HISS's and r²SCAN's rest on an extended curve.", "HSE06": 0.05, "DD-r²SCAN": 0.07, "r²SCAN": 0.01}]}]}